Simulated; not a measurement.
{"material": "monolayer GaTe on Ti(11-20)", "family": "contacts to monolayer semiconductors", "design": {"channel": "GaTe", "contact": "Ti", "face": "(11-20)"}, "system": "monolayer GaTe on Ti(11-20)", "channel": "GaTe", "contact": "Ti", "contact_structure": "hcp", "contact_face": "(11-20)", "method": "One unstrained sheet on a slab of the contact, relaxed in r²SCAN+rVV10 by our DFT code, with 0.1 eV of Gaussian smearing, from a structure that the learned potential PET-MAD had chosen and relaxed. The free sheet's HSE06 band edges, with spin–orbit shifts from r²SCAN in VASP, are placed by the electrostatic potential at the sheet's innermost atoms. The values are the cells' weighted mean.", "check_against_measurements": {"summary": "Against published spectra of 18 monolayers on clean conductors (such as those of Bruix et al.), hole barriers were 0.20 eV off (root mean square, and 0.64 at worst), and the change from one channel to another 0.13 eV off, while three monolayer transistors' electron barriers (Xing et al. and Liu et al.) were 0.16 to 0.63 eV under the calculated ones. The change from one contact to another is much less sure: in those spectra it was 0.23 eV off, no better than predicting no change (0.20), and in devices, mostly of thicker flakes that were calculated as one sheet, it was 0.34 eV off against 0.42, a gain that rests on one laboratory's series, with only 5 of 14 large calculated changes measured at half their size or more. One more measured contact gave no result, as its relaxation didn't settle. A later comparison, with one spectrum each of MoSSe, WSSe, PtTe₂, phosphorene, arsenene and PbI₂ (such as that of Sakano et al.), was worse: their hole barriers were 0.38 eV off (0.73 for phosphorene), and a change of channel 0.41 eV, against 0.73 for predicting none. Beyond those, only the dichalcogenides of Mo and W, PtSe₂, InSe and GaSe were compared. The other properties, the metallic compounds and most of the other contacts weren't.", "properties": {"electron barrier": {"bar": "missed, with an error of 0.23 eV in a change of contact in spectra, against 0.20 for predicting no change, though it met the bar in devices and, over all the spectra, for a change of channel", "least_change_taken_as_resolved": "0.45 eV"}, "hole barrier": {"bar": "missed, with an error of 0.23 eV in a change of contact in spectra, against 0.20 for predicting no change, though it met the bar in devices and, over all the spectra, for a change of channel", "least_change_taken_as_resolved": "0.45 eV"}}, "failed": {"a barrier's change between two contacts, against spectra": "an error in a change of 0.23 eV, against a bar of 0.40 and 0.20 for predicting no change, though it beat that against devices"}}, "limits": "This is an ideal, clean and static contact to an undoped sheet, unlike a metal that is evaporated straight onto one. The free sheet's edges are moved rigidly, which leaves out the contact's screening of the gap and the mixing of their states. Barriers read from transistors can be far lower. Only pure Fe, Co and Ni have spin, and no charge density wave is looked for, though a contact's free top layer can relax into one. The sheet can shift one thin slab's work function by up to about 0.3 eV.", "caution": "Some of these results are doubtful; see the notes after them.", "definitions": "The electron barrier is the sheet's conduction edge less the Fermi level, and the hole barrier the Fermi level less its valence edge. The spacing is between the two facing planes of atoms. The work of separation parts the two without letting either relax.", "free_sheet": {"structure": "GaSe type", "lattice_A": [4.064, 4.064], "ionisation_energy_eV": 5.626, "electron_affinity_eV": 3.504}, "values": {"electron_barrier_eV": 1.201, "hole_barrier_eV": 0.922, "work_function_of_slab_underside_eV": 3.341, "vacuum_level_change_on_adding_sheet_eV": 1.4, "rigid_work_of_separation_J_per_m2": 3.938, "spacing_between_outer_planes_A": 1.519}, "cells": [{"contact_thickness": "6 planes", "contact_strains": [0.031, 0.0138], "area_A2": 171.63, "weight": 0.5, "values": {"electron_barrier_eV": 1.202, "hole_barrier_eV": 0.92, "work_function_of_slab_underside_eV": 3.338, "vacuum_level_change_on_adding_sheet_eV": 1.406, "rigid_work_of_separation_J_per_m2": 3.942, "spacing_between_outer_planes_A": 1.518}, "largest_force_eV_per_A": 0.037, "structure_from_learned_potential": {"cell_A": [[-2.032, 10.558, 0.0], [-16.255, 0.0, 0.0], [0.0, 0.0, 28.858]], "symbols": ["Ga", "Ga", "Te", "Te", "Ga", "Ga", "Te", "Te", "Ga", "Ga", "Te", "Te", "Ga", "Ga", "Te", "Te", "Ga", "Ga", "Te", "Te", "Ga", "Ga", "Te", "Te", "Ga", "Ga", "Te", "Te", "Ga", "Ga", "Te", "Te", "Ga", "Ga", "Te", "Te", "Ga", "Ga", "Te", "Te", "Ga", "Ga", "Te", "Te", "Ga", "Ga", "Te", "Te", "Ti", "Ti", "Ti", "Ti", "Ti", "Ti", "Ti", "Ti", "Ti", "Ti", "Ti", "Ti", "Ti", "Ti", "Ti", "Ti", "Ti", "Ti", "Ti", "Ti", "Ti", "Ti", "Ti", "Ti", "Ti", "Ti", "Ti", "Ti", "Ti", "Ti", "Ti", "Ti", "Ti", "Ti", "Ti", "Ti", "Ti", "Ti", "Ti", "Ti", "Ti", "Ti", "Ti", "Ti", "Ti", "Ti", "Ti", "Ti", "Ti", "Ti", "Ti", "Ti", "Ti", "Ti", "Ti", "Ti", "Ti", "Ti", "Ti", "Ti", "Ti", "Ti", "Ti", "Ti", "Ti", "Ti", "Ti", "Ti", "Ti", "Ti", "Ti", "Ti", "Ti", "Ti", "Ti", "Ti", "Ti", "Ti", "Ti", "Ti", "Ti", "Ti", "Ti", "Ti"], "positions_A": [[-29.125, 8.095, 19.861], [-29.522, 8.648, 17.338], [-28.726, 10.449, 21.143], [-28.361, 11.234, 15.451], [-30.824, 11.838, 20.325], [-30.548, 13.05, 18.199], [-30.935, 14.062, 21.858], [-30.573, 13.997, 15.259], [-32.904, 15.279, 20.488], [-31.899, 15.135, 18.315], [-33.137, 17.716, 21.447], [-31.958, 17.084, 15.412], [-25.018, 8.089, 19.542], [-24.271, 8.786, 17.29], [-24.647, 10.592, 20.534], [-24.975, 11.467, 16.545], [-26.894, 11.771, 19.612], [-28.057, 13.046, 17.747], [-26.816, 14.014, 21.162], [-27.104, 15.594, 15.527], [-29.074, 14.958, 20.013], [-29.806, 16.748, 18.158], [-28.964, 17.577, 21.065], [-28.655, 18.712, 15.496], [-20.874, 8.086, 19.464], [-21.564, 8.644, 17.211], [-20.753, 10.441, 20.74], [-19.718, 11.52, 15.394], [-22.536, 11.489, 19.021], [-22.307, 10.908, 16.567], [-22.715, 13.93, 20.199], [-22.204, 13.951, 15.468], [-25.049, 15.059, 19.466], [-25.0, 14.385, 17.065], [-24.923, 17.424, 20.716], [-23.847, 17.184, 15.486], [-16.593, 8.132, 19.6], [-15.947, 8.047, 17.126], [-16.704, 10.432, 21.059], [-15.717, 10.845, 16.603], [-18.625, 11.643, 19.739], [-17.944, 11.986, 17.439], [-18.957, 14.039, 20.875], [-17.841, 14.512, 16.644], [-20.652, 15.296, 19.158], [-20.316, 15.773, 16.718], [-20.839, 17.505, 20.645], [-20.56, 18.77, 15.6], [0.832, -0.098, 14.335], [-4.932, 1.132, 14.126], [-9.763, 2.908, 13.986], [-14.704, 4.349, 14.02], [-3.101, 5.887, 14.291], [-7.966, 7.58, 14.268], [-12.856, 8.884, 14.366], [-1.177, 3.44, 14.279], [-6.36, 4.156, 14.343], [-11.191, 5.793, 14.22], [-16.081, 7.361, 14.3], [-4.772, 9.148, 14.42], [-9.625, 10.544, 14.111], [-12.574, 0.989, 14.064], [-15.772, 9.659, 12.537], [-2.371, 0.812, 12.678], [-7.484, 2.274, 12.479], [-12.35, 3.736, 12.503], [-17.286, 5.379, 12.544], [-5.86, 6.77, 12.676], [-10.759, 8.21, 12.646], [-14.718, 1.962, 12.505], [-3.478, 3.502, 12.672], [-8.468, 5.106, 12.745], [-13.314, 6.59, 12.58], [-2.011, 8.123, 12.744], [-6.827, 9.504, 12.54], [-9.832, 0.444, 12.582], [-13.353, 9.05, 11.234], [-18.287, 10.558, 11.234], [-4.935, 1.508, 11.234], [-9.869, 3.017, 11.234], [-14.804, 4.525, 11.234], [-3.483, 6.033, 11.234], [-8.418, 7.542, 11.234], [-12.24, 1.257, 11.234], [-0.919, 2.765, 11.234], [-5.854, 4.274, 11.234], [-10.788, 5.782, 11.234], [-15.723, 7.29, 11.234], [-4.402, 8.798, 11.234], [-9.337, 10.307, 11.234], [-10.885, 8.296, 9.742], [-15.82, 9.804, 9.742], [-2.467, 0.754, 9.742], [-7.402, 2.262, 9.742], [-12.337, 3.771, 9.742], [-17.271, 5.279, 9.742], [-5.951, 6.787, 9.742], [-9.773, 0.503, 9.742], [-14.707, 2.011, 9.742], [-3.386, 3.519, 9.742], [-8.321, 5.028, 9.742], [-13.256, 6.536, 9.742], [-1.935, 8.044, 9.742], [-6.87, 9.553, 9.742], [-8.418, 7.542, 8.319], [-13.353, 9.05, 8.319], [-18.287, 10.558, 8.319], [-4.935, 1.508, 8.319], [-9.869, 3.017, 8.319], [-14.804, 4.525, 8.319], [-3.483, 6.033, 8.319], [-9.337, 10.307, 8.319], [-12.24, 1.257, 8.319], [-0.919, 2.765, 8.319], [-5.854, 4.274, 8.319], [-10.788, 5.782, 8.319], [-15.723, 7.29, 8.319], [-4.402, 8.798, 8.319], [-5.951, 6.787, 7.0], [-10.885, 8.296, 7.0], [-15.82, 9.804, 7.0], [-2.467, 0.754, 7.0], [-7.402, 2.262, 7.0], [-12.337, 3.771, 7.0], [-17.271, 5.279, 7.0], [-6.87, 9.553, 7.0], [-9.773, 0.503, 7.0], [-14.707, 2.011, 7.0], [-3.386, 3.519, 7.0], [-8.321, 5.028, 7.0], [-13.256, 6.536, 7.0], [-1.935, 8.044, 7.0]]}, "structure_after_dft": {"cell_A": [[-2.032, 10.558, 0.0], [-16.255, 0.0, 0.0], [0.0, 0.0, 28.858]], "symbols": ["Ga", "Ga", "Te", "Te", "Ga", "Ga", "Te", "Te", "Ga", "Ga", "Te", "Te", "Ga", "Ga", "Te", "Te", "Ga", "Ga", "Te", "Te", "Ga", "Ga", "Te", "Te", "Ga", "Ga", "Te", "Te", "Ga", "Ga", "Te", "Te", "Ga", "Ga", "Te", "Te", "Ga", "Ga", "Te", "Te", "Ga", "Ga", "Te", "Te", "Ga", "Ga", "Te", "Te", "Ti", "Ti", "Ti", "Ti", "Ti", "Ti", "Ti", "Ti", "Ti", "Ti", "Ti", "Ti", "Ti", "Ti", "Ti", "Ti", "Ti", "Ti", "Ti", "Ti", "Ti", "Ti", "Ti", "Ti", "Ti", "Ti", "Ti", "Ti", "Ti", "Ti", "Ti", "Ti", "Ti", "Ti", "Ti", "Ti", "Ti", "Ti", "Ti", "Ti", "Ti", "Ti", "Ti", "Ti", "Ti", "Ti", "Ti", "Ti", "Ti", "Ti", "Ti", "Ti", "Ti", "Ti", "Ti", "Ti", "Ti", "Ti", "Ti", "Ti", "Ti", "Ti", "Ti", "Ti", "Ti", "Ti", "Ti", "Ti", "Ti", "Ti", "Ti", "Ti", "Ti", "Ti", "Ti", "Ti", "Ti", "Ti", "Ti", "Ti", "Ti", "Ti", "Ti", "Ti"], "positions_A": [[-29.14, 8.321, 19.457], [-29.669, 8.799, 16.983], [-28.816, 10.447, 21.076], [-28.452, 11.207, 15.427], [-30.845, 12.084, 20.324], [-29.875, 13.39, 18.363], [-31.022, 14.089, 22.197], [-30.379, 14.034, 15.33], [-32.911, 15.134, 20.567], [-31.984, 14.621, 18.416], [-32.999, 17.723, 21.07], [-32.041, 17.021, 15.423], [-24.716, 8.152, 19.134], [-24.217, 8.452, 16.733], [-24.701, 10.449, 20.486], [-24.895, 11.24, 16.518], [-26.937, 11.694, 19.628], [-27.633, 12.878, 17.536], [-26.697, 13.964, 21.126], [-27.09, 15.904, 15.448], [-29.125, 14.798, 20.353], [-29.605, 16.153, 17.737], [-28.93, 17.556, 20.29], [-28.847, 18.772, 15.472], [-20.712, 8.069, 19.531], [-20.879, 8.571, 17.168], [-20.801, 10.378, 20.873], [-19.929, 11.525, 15.469], [-22.56, 11.416, 19.104], [-22.309, 10.593, 16.74], [-22.798, 13.91, 20.065], [-22.328, 13.954, 15.499], [-25.138, 14.918, 19.072], [-25.506, 13.993, 16.716], [-24.866, 17.298, 20.404], [-23.847, 17.171, 15.537], [-16.671, 8.194, 19.505], [-16.098, 8.248, 17.041], [-16.645, 10.492, 21.002], [-15.897, 10.958, 16.611], [-18.726, 11.649, 19.891], [-18.136, 11.912, 17.537], [-19.036, 14.044, 20.994], [-17.875, 14.436, 16.681], [-20.674, 15.293, 19.168], [-20.384, 15.718, 16.702], [-20.733, 17.476, 20.726], [-20.545, 18.78, 15.568], [0.656, 0.044, 14.299], [-4.809, 0.991, 14.237], [-9.492, 2.982, 14.176], [-14.596, 4.174, 14.088], [-3.088, 5.858, 14.266], [-8.047, 7.697, 14.188], [-13.13, 8.911, 14.224], [-1.18, 3.419, 14.308], [-6.347, 4.253, 14.256], [-11.233, 5.834, 14.222], [-16.098, 7.292, 14.269], [-4.907, 9.156, 14.475], [-9.614, 10.51, 14.093], [-12.687, 1.114, 14.125], [-15.795, 9.706, 12.596], [-2.326, 0.819, 12.687], [-7.435, 2.317, 12.541], [-12.312, 3.724, 12.548], [-17.285, 5.368, 12.558], [-5.8, 6.809, 12.703], [-10.874, 8.266, 12.634], [-14.697, 1.946, 12.509], [-3.491, 3.473, 12.688], [-8.391, 5.106, 12.639], [-13.352, 6.5, 12.613], [-2.052, 8.118, 12.72], [-6.82, 9.518, 12.535], [-9.821, 0.537, 12.606], [-13.353, 9.05, 11.242], [-18.287, 10.558, 11.242], [-4.935, 1.508, 11.242], [-9.869, 3.017, 11.242], [-14.804, 4.525, 11.242], [-3.483, 6.033, 11.242], [-8.418, 7.542, 11.242], [-12.24, 1.257, 11.242], [-0.919, 2.765, 11.242], [-5.854, 4.274, 11.242], [-10.788, 5.782, 11.242], [-15.723, 7.29, 11.242], [-4.402, 8.798, 11.242], [-9.337, 10.307, 11.242], [-10.885, 8.296, 9.796], [-15.82, 9.804, 9.796], [-2.467, 0.754, 9.796], [-7.402, 2.262, 9.796], [-12.337, 3.771, 9.796], [-17.271, 5.279, 9.796], [-5.951, 6.787, 9.796], [-9.773, 0.503, 9.796], [-14.707, 2.011, 9.796], [-3.386, 3.519, 9.796], [-8.321, 5.028, 9.796], [-13.256, 6.536, 9.796], [-1.935, 8.044, 9.796], [-6.87, 9.553, 9.796], [-8.418, 7.542, 8.389], [-13.353, 9.05, 8.389], [-18.287, 10.558, 8.389], [-4.935, 1.508, 8.389], [-9.869, 3.017, 8.389], [-14.804, 4.525, 8.389], [-3.483, 6.033, 8.389], [-9.337, 10.307, 8.389], [-12.24, 1.257, 8.389], [-0.919, 2.765, 8.389], [-5.854, 4.274, 8.389], [-10.788, 5.782, 8.389], [-15.723, 7.29, 8.389], [-4.402, 8.798, 8.389], [-5.951, 6.787, 7.054], [-10.885, 8.296, 7.054], [-15.82, 9.804, 7.054], [-2.467, 0.754, 7.054], [-7.402, 2.262, 7.054], [-12.337, 3.771, 7.054], [-17.271, 5.279, 7.054], [-6.87, 9.553, 7.054], [-9.773, 0.503, 7.054], [-14.707, 2.011, 7.054], [-3.386, 3.519, 7.054], [-8.321, 5.028, 7.054], [-13.256, 6.536, 7.054], [-1.935, 8.044, 7.054]]}}, {"contact_thickness": "7 planes", "contact_strains": [0.031, 0.0138], "area_A2": 171.63, "weight": 0.5, "values": {"electron_barrier_eV": 1.2, "hole_barrier_eV": 0.923, "work_function_of_slab_underside_eV": 3.345, "vacuum_level_change_on_adding_sheet_eV": 1.394, "rigid_work_of_separation_J_per_m2": 3.934, "spacing_between_outer_planes_A": 1.52}, "largest_force_eV_per_A": 0.029, "structure_from_learned_potential": {"cell_A": [[-2.032, 10.558, 0.0], [-16.255, 0.0, 0.0], [0.0, 0.0, 30.259]], "symbols": ["Ga", "Ga", "Te", "Te", "Ga", "Ga", "Te", "Te", "Ga", "Ga", "Te", "Te", "Ga", "Ga", "Te", "Te", "Ga", "Ga", "Te", "Te", "Ga", "Ga", "Te", "Te", "Ga", "Ga", "Te", "Te", "Ga", "Ga", "Te", "Te", "Ga", "Ga", "Te", "Te", "Ga", "Ga", "Te", "Te", "Ga", "Ga", "Te", "Te", "Ga", "Ga", "Te", "Te", "Ti", "Ti", "Ti", "Ti", "Ti", "Ti", "Ti", "Ti", "Ti", "Ti", "Ti", "Ti", "Ti", "Ti", "Ti", "Ti", "Ti", "Ti", "Ti", "Ti", "Ti", "Ti", "Ti", "Ti", "Ti", "Ti", "Ti", "Ti", "Ti", "Ti", "Ti", "Ti", "Ti", "Ti", "Ti", "Ti", "Ti", "Ti", "Ti", "Ti", "Ti", "Ti", "Ti", "Ti", "Ti", "Ti", "Ti", "Ti", "Ti", "Ti", "Ti", "Ti", "Ti", "Ti", "Ti", "Ti", "Ti", "Ti", "Ti", "Ti", "Ti", "Ti", "Ti", "Ti", "Ti", "Ti", "Ti", "Ti", "Ti", "Ti", "Ti", "Ti", "Ti", "Ti", "Ti", "Ti", "Ti", "Ti", "Ti", "Ti", "Ti", "Ti", "Ti", "Ti", "Ti", "Ti", "Ti", "Ti", "Ti", "Ti", "Ti", "Ti", "Ti", "Ti", "Ti", "Ti", "Ti", "Ti"], "positions_A": [[-29.072, 8.228, 21.348], [-29.569, 8.613, 18.831], [-28.766, 10.528, 22.701], [-28.406, 11.255, 16.906], [-30.841, 11.903, 21.797], [-30.481, 13.121, 19.68], [-30.911, 14.175, 23.259], [-30.474, 14.071, 16.765], [-32.917, 15.347, 21.895], [-31.899, 15.166, 19.732], [-33.124, 17.794, 22.845], [-31.997, 17.091, 16.858], [-24.993, 8.254, 20.904], [-24.312, 8.682, 18.552], [-24.701, 10.664, 22.073], [-25.003, 11.411, 18.014], [-26.96, 11.784, 21.118], [-27.949, 13.0, 19.164], [-26.835, 14.066, 22.587], [-27.077, 15.771, 16.942], [-29.043, 15.094, 21.448], [-29.784, 16.748, 19.536], [-28.915, 17.696, 22.47], [-28.746, 18.744, 16.93], [-20.916, 8.175, 20.839], [-21.588, 8.723, 18.569], [-20.802, 10.481, 22.227], [-19.762, 11.493, 16.839], [-22.618, 11.597, 20.599], [-22.346, 11.062, 18.155], [-22.76, 14.058, 21.678], [-22.211, 13.962, 16.899], [-25.108, 15.1, 20.836], [-25.244, 14.306, 18.448], [-24.962, 17.497, 22.077], [-23.79, 17.169, 16.935], [-16.602, 8.213, 21.034], [-15.944, 8.103, 18.574], [-16.735, 10.502, 22.511], [-15.754, 10.905, 18.098], [-18.691, 11.709, 21.239], [-18.021, 11.964, 18.921], [-18.982, 14.122, 22.341], [-17.863, 14.468, 18.082], [-20.678, 15.369, 20.614], [-20.313, 15.766, 18.158], [-20.867, 17.608, 22.046], [-20.543, 18.782, 17.009], [0.816, -0.052, 15.774], [-4.919, 1.135, 15.603], [-9.648, 3.019, 15.534], [-14.645, 4.266, 15.498], [-3.079, 5.896, 15.721], [-7.964, 7.578, 15.785], [-12.974, 8.92, 15.763], [-1.164, 3.409, 15.712], [-6.348, 4.209, 15.752], [-11.209, 5.854, 15.656], [-16.107, 7.342, 15.768], [-4.751, 9.129, 15.823], [-9.656, 10.562, 15.59], [-12.61, 1.095, 15.561], [-15.742, 9.672, 14.028], [-2.368, 0.814, 14.108], [-7.467, 2.294, 13.967], [-12.343, 3.71, 13.979], [-17.273, 5.388, 13.992], [-5.824, 6.814, 14.133], [-10.779, 8.262, 14.076], [-14.697, 1.937, 13.94], [-3.464, 3.504, 14.111], [-8.356, 5.109, 14.064], [-13.326, 6.571, 14.041], [-2.018, 8.126, 14.17], [-6.861, 9.519, 14.023], [-9.857, 0.528, 14.067], [-13.353, 9.05, 12.689], [-18.287, 10.558, 12.689], [-4.935, 1.508, 12.689], [-9.869, 3.017, 12.689], [-14.804, 4.525, 12.689], [-3.483, 6.033, 12.689], [-8.418, 7.542, 12.689], [-12.24, 1.257, 12.689], [-0.919, 2.765, 12.689], [-5.854, 4.274, 12.689], [-10.788, 5.782, 12.689], [-15.723, 7.29, 12.689], [-4.402, 8.798, 12.689], [-9.337, 10.307, 12.689], [-10.885, 8.296, 11.218], [-15.82, 9.804, 11.218], [-2.467, 0.754, 11.218], [-7.402, 2.262, 11.218], [-12.337, 3.771, 11.218], [-17.271, 5.279, 11.218], [-5.951, 6.787, 11.218], [-9.773, 0.503, 11.218], [-14.707, 2.011, 11.218], [-3.386, 3.519, 11.218], [-8.321, 5.028, 11.218], [-13.256, 6.536, 11.218], [-1.935, 8.044, 11.218], [-6.87, 9.553, 11.218], [-8.418, 7.542, 9.736], [-13.353, 9.05, 9.736], [-18.287, 10.558, 9.736], [-4.935, 1.508, 9.736], [-9.869, 3.017, 9.736], [-14.804, 4.525, 9.736], [-3.483, 6.033, 9.736], [-9.337, 10.307, 9.736], [-12.24, 1.257, 9.736], [-0.919, 2.765, 9.736], [-5.854, 4.274, 9.736], [-10.788, 5.782, 9.736], [-15.723, 7.29, 9.736], [-4.402, 8.798, 9.736], [-5.951, 6.787, 8.319], [-10.885, 8.296, 8.319], [-15.82, 9.804, 8.319], [-2.467, 0.754, 8.319], [-7.402, 2.262, 8.319], [-12.337, 3.771, 8.319], [-17.271, 5.279, 8.319], [-6.87, 9.553, 8.319], [-9.773, 0.503, 8.319], [-14.707, 2.011, 8.319], [-3.386, 3.519, 8.319], [-8.321, 5.028, 8.319], [-13.256, 6.536, 8.319], [-1.935, 8.044, 8.319], [-3.483, 6.033, 7.0], [-8.418, 7.542, 7.0], [-13.353, 9.05, 7.0], [-18.287, 10.558, 7.0], [-4.935, 1.508, 7.0], [-9.869, 3.017, 7.0], [-14.804, 4.525, 7.0], [-4.402, 8.798, 7.0], [-9.337, 10.307, 7.0], [-12.24, 1.257, 7.0], [-0.919, 2.765, 7.0], [-5.854, 4.274, 7.0], [-10.788, 5.782, 7.0], [-15.723, 7.29, 7.0]]}, "structure_after_dft": {"cell_A": [[-2.032, 10.558, 0.0], [-16.255, 0.0, 0.0], [0.0, 0.0, 30.259]], "symbols": ["Ga", "Ga", "Te", "Te", "Ga", "Ga", "Te", "Te", "Ga", "Ga", "Te", "Te", "Ga", "Ga", "Te", "Te", "Ga", "Ga", "Te", "Te", "Ga", "Ga", "Te", "Te", "Ga", "Ga", "Te", "Te", "Ga", "Ga", "Te", "Te", "Ga", "Ga", "Te", "Te", "Ga", "Ga", "Te", "Te", "Ga", "Ga", "Te", "Te", "Ga", "Ga", "Te", "Te", "Ti", "Ti", "Ti", "Ti", "Ti", "Ti", "Ti", "Ti", "Ti", "Ti", "Ti", "Ti", "Ti", "Ti", "Ti", "Ti", "Ti", "Ti", "Ti", "Ti", "Ti", "Ti", "Ti", "Ti", "Ti", "Ti", "Ti", "Ti", "Ti", "Ti", "Ti", "Ti", "Ti", "Ti", "Ti", "Ti", "Ti", "Ti", "Ti", "Ti", "Ti", "Ti", "Ti", "Ti", "Ti", "Ti", "Ti", "Ti", "Ti", "Ti", "Ti", "Ti", "Ti", "Ti", "Ti", "Ti", "Ti", "Ti", "Ti", "Ti", "Ti", "Ti", "Ti", "Ti", "Ti", "Ti", "Ti", "Ti", "Ti", "Ti", "Ti", "Ti", "Ti", "Ti", "Ti", "Ti", "Ti", "Ti", "Ti", "Ti", "Ti", "Ti", "Ti", "Ti", "Ti", "Ti", "Ti", "Ti", "Ti", "Ti", "Ti", "Ti", "Ti", "Ti", "Ti", "Ti", "Ti", "Ti"], "positions_A": [[-29.154, 8.339, 20.894], [-29.69, 8.809, 18.421], [-28.817, 10.454, 22.521], [-28.448, 11.21, 16.865], [-30.843, 12.092, 21.77], [-29.894, 13.392, 19.794], [-31.028, 14.102, 23.639], [-30.386, 14.03, 16.766], [-32.909, 15.148, 21.999], [-31.978, 14.678, 19.841], [-33.002, 17.735, 22.515], [-32.047, 17.025, 16.868], [-24.707, 8.167, 20.566], [-24.204, 8.466, 18.163], [-24.708, 10.46, 21.922], [-24.901, 11.249, 17.956], [-26.944, 11.708, 21.07], [-27.646, 12.889, 18.98], [-26.705, 13.976, 22.571], [-27.089, 15.911, 16.886], [-29.134, 14.8, 21.788], [-29.601, 16.15, 19.155], [-28.935, 17.563, 21.683], [-28.848, 18.778, 16.914], [-20.722, 8.082, 20.978], [-20.891, 8.584, 18.615], [-20.807, 10.393, 22.318], [-19.917, 11.527, 16.913], [-22.565, 11.433, 20.55], [-22.314, 10.618, 18.185], [-22.801, 13.924, 21.511], [-22.327, 13.951, 16.943], [-25.143, 14.932, 20.523], [-25.514, 14.002, 18.168], [-24.874, 17.312, 21.857], [-23.847, 17.168, 16.984], [-16.677, 8.204, 20.954], [-16.105, 8.252, 18.492], [-16.648, 10.504, 22.447], [-15.9, 10.96, 18.047], [-18.729, 11.66, 21.335], [-18.133, 11.92, 18.983], [-19.033, 14.057, 22.432], [-17.872, 14.441, 18.122], [-20.675, 15.304, 20.611], [-20.381, 15.719, 18.143], [-20.741, 17.486, 22.17], [-20.55, 18.777, 17.019], [0.654, 0.037, 15.738], [-4.817, 0.994, 15.672], [-9.499, 2.989, 15.611], [-14.604, 4.179, 15.522], [-3.095, 5.858, 15.711], [-8.054, 7.704, 15.62], [-13.14, 8.914, 15.659], [-1.18, 3.424, 15.749], [-6.345, 4.248, 15.698], [-11.236, 5.835, 15.674], [-16.106, 7.284, 15.71], [-4.926, 9.163, 15.938], [-9.615, 10.512, 15.527], [-12.683, 1.107, 15.558], [-15.801, 9.704, 14.04], [-2.324, 0.821, 14.136], [-7.444, 2.323, 13.976], [-12.327, 3.726, 13.99], [-17.295, 5.375, 13.999], [-5.801, 6.811, 14.153], [-10.883, 8.267, 14.079], [-14.692, 1.94, 13.946], [-3.488, 3.468, 14.136], [-8.382, 5.111, 14.084], [-13.353, 6.499, 14.061], [-2.059, 8.117, 14.174], [-6.809, 9.518, 13.975], [-9.809, 0.536, 14.046], [-13.353, 9.05, 12.694], [-18.287, 10.558, 12.694], [-4.935, 1.508, 12.694], [-9.869, 3.017, 12.694], [-14.804, 4.525, 12.694], [-3.483, 6.033, 12.694], [-8.418, 7.542, 12.694], [-12.24, 1.257, 12.694], [-0.919, 2.765, 12.694], [-5.854, 4.274, 12.694], [-10.788, 5.782, 12.694], [-15.723, 7.29, 12.694], [-4.402, 8.798, 12.694], [-9.337, 10.307, 12.694], [-10.885, 8.296, 11.235], [-15.82, 9.804, 11.235], [-2.467, 0.754, 11.235], [-7.402, 2.262, 11.235], [-12.337, 3.771, 11.235], [-17.271, 5.279, 11.235], [-5.951, 6.787, 11.235], [-9.773, 0.503, 11.235], [-14.707, 2.011, 11.235], [-3.386, 3.519, 11.235], [-8.321, 5.028, 11.235], [-13.256, 6.536, 11.235], [-1.935, 8.044, 11.235], [-6.87, 9.553, 11.235], [-8.418, 7.542, 9.805], [-13.353, 9.05, 9.805], [-18.287, 10.558, 9.805], [-4.935, 1.508, 9.805], [-9.869, 3.017, 9.805], [-14.804, 4.525, 9.805], [-3.483, 6.033, 9.805], [-9.337, 10.307, 9.805], [-12.24, 1.257, 9.805], [-0.919, 2.765, 9.805], [-5.854, 4.274, 9.805], [-10.788, 5.782, 9.805], [-15.723, 7.29, 9.805], [-4.402, 8.798, 9.805], [-5.951, 6.787, 8.383], [-10.885, 8.296, 8.383], [-15.82, 9.804, 8.383], [-2.467, 0.754, 8.383], [-7.402, 2.262, 8.383], [-12.337, 3.771, 8.383], [-17.271, 5.279, 8.383], [-6.87, 9.553, 8.383], [-9.773, 0.503, 8.383], [-14.707, 2.011, 8.383], [-3.386, 3.519, 8.383], [-8.321, 5.028, 8.383], [-13.256, 6.536, 8.383], [-1.935, 8.044, 8.383], [-3.483, 6.033, 7.057], [-8.418, 7.542, 7.057], [-13.353, 9.05, 7.057], [-18.287, 10.558, 7.057], [-4.935, 1.508, 7.057], [-9.869, 3.017, 7.057], [-14.804, 4.525, 7.057], [-4.402, 8.798, 7.057], [-9.337, 10.307, 7.057], [-12.24, 1.257, 7.057], [-0.919, 2.765, 7.057], [-5.854, 4.274, 7.057], [-10.788, 5.782, 7.057], [-15.723, 7.29, 7.057]]}}], "notes_on_the_results": {"notes": ["in the first cell, the contact's top atoms have rearranged, by up to 0.52 Å over the learned potential's relaxation and DFT's, while the slab's underside was held flat, so the barriers and the step in the vacuum level include any change that this makes in the contact", "in the first cell, the atoms of the sheet's lowest plane lie from 1.10 to 2.45 Å over the contact's top plane, and the barriers are means over places that differ by up to 0.50 eV", "in the second cell, the contact's top atoms have rearranged, by up to 0.52 Å over the learned potential's relaxation and DFT's, while the slab's underside was held flat, so the barriers and the step in the vacuum level include any change that this makes in the contact", "in the second cell, the atoms of the sheet's lowest plane lie from 1.10 to 2.45 Å over the contact's top plane, and the barriers are means over places that differ by up to 0.50 eV", "a bond in the sheet has changed by over 10%, so the barriers only say where the free sheet's edges would lie"]}, "run_times": ["starting structure from the learned potential PET-MAD, 2 runs (132 to 146 atoms): 115 to 171 s each on 16 vCPUs (Intel Xeon).", "r²SCAN+rVV10 relaxation in our DFT code, 4 runs (132 to 146 atoms): 682 to 5,694 s each on 60 vCPUs (AMD EPYC, Intel Xeon).", "r²SCAN+rVV10 single point in our DFT code, 2 runs (132 to 146 atoms): 329 to 402 s each on 60 vCPUs (AMD EPYC, Intel Xeon).", "r²SCAN+rVV10 single points on the whole and its two parts in our DFT code, 2 runs (132 to 146 atoms): 268 to 585 s each on 60 vCPUs (AMD EPYC, Intel Xeon)."]}